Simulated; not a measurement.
{"formula": "Ta2Co3", "space_group": "Fdd2", "property": "plasma frequency and Fermi velocity", "method": {"name": "r²SCAN", "program": "The DFT code and BoltzTraP2 26.3.1", "known_error": "In our tests on 28 metals, its plasma frequencies missed the measured ones by 13% in the median and were mostly too high, most of all in the magnets Fe and FeSn, at 1.7 and 2.6 times the measured."}, "notes": ["BoltzTraP2 interpolated the bands from 698 irreducible k-points. The sums over the Fermi surface are at 300 K, without spin–orbit coupling. The plasma frequency is Drude's, unscreened. All electrons are taken to have one mean free path λ, which isn't calculated. Correlations that make electrons heavier are left out.", "The remaining notes are on the crystal's structure and ground state.", "r²SCAN puts the magnetic metals Cr, Fe and Co too low in energy beside many of their compounds, so one that has been made can seem unstable, most of all where that element is among its competing phases."], "structure": {"cell": {"a": 8.319, "b": 11.796, "c": 5.355}, "sites": [["Ta", "16b", 0.0768, 0.202, 0], ["Co", "8a", 0, 0, 0.1151], ["Co", "16b", 0.0545, 0.1076, 0.4719]], "relaxed_in": "r²SCAN", "starting_structure": "a calculated one from the Alexandria database"}, "values": {"plasma_frequency_eV": 2.45, "rms_fermi_velocity_1e5_m_per_s": 1.78, "resistivity_times_mean_free_path_1e-16_ohm_m2": 15.8, "lowest_plasma_frequency_eV": 2.17, "highest_plasma_frequency_eV": 2.84, "resistivity_times_mean_free_path_along_best_axis_1e-16_ohm_m2": 11.9, "resistivity_times_mean_free_path_along_worst_axis_1e-16_ohm_m2": 19.0}, "ground_state": {"method": "r²SCAN", "program": "dft", "energy_above_hull_meV_per_atom": 112, "magnetic_order": "none"}, "notes_on_the_results": {"notes": ["The plasma frequency is 2.84 eV along c, 2.29 along a and 2.17 along b, with a root mean square of 2.45. On their own k-mesh, these sums have 0.95 states per eV and atom at the Fermi level.", "The resistivity times λ is 11.9 × 10⁻¹⁶ Ω m² along c, 18.7 along a and 19.0 along b, with a harmonic mean of 15.8."]}, "run_times": {"this_property": ["r²SCAN single point with band energies, 5 runs (10 atoms, 384 k-points): from 13 s (bands at 106 k-points) to 36 s (bands at 698 k-points) on 16 vCPUs (AMD EPYC), summing to 1.9 min.", "BoltzTraP2, band interpolation and Boltzmann transport, 3 runs (10 atoms, 8 bands): from 4 s (106 irreducible k-points) to 6 s (698 irreducible k-points) on 4 vCPUs (AMD EPYC), summing to 14 s.", "Together these used 31 vCPU-minutes."]}}